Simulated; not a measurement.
{"formula": "Tl2NdBiS4", "space_group": "P2/m", "property": "refractive index and optical absorption", "method": {"name": "r²SCAN+rVV10 by independent particles, moved to HSE06's gap, without excitons, local fields, phonons or spin–orbit coupling", "program": "Our DFT code (and our DFT code for the ground state's spin–orbit coupling)", "known_error": "In our test on PbTe, whose gap spin–orbit coupling nearly closes, this method falsely made it a solar cell of 28% efficiency."}, "notes": ["The remaining notes are on the crystal's structure and ground state.", "Nd is calculated as trivalent, with its 4f electrons held in the core, so their moment and levels are left out. Its PAW file is pslibrary's, regenerated with an added f projector that was set by agreement with VASP.", "The ground state's two gaps alone don't show whether spin–orbit coupling has inverted the bands.", "Without spin–orbit coupling, the gap in r²SCAN+rVV10 of a compound of Pb, Bi or Po can be far wider than the real one, as it is in PbTe and Bi₂Te₃.", "With spin–orbit coupling a gap in r²SCAN+rVV10 is usually too narrow, unless the bands are inverted, so it needn't be nearer the real one than the gap without."], "caution": "Some of these results are doubtful; see the notes after them.", "values": {"refractive_index_at_long_wavelengths": 3.04, "electronic_permittivity": 9.22, "refractive_index_at_589_nm": 3.59, "refractive_index_at_589_nm_by_polarisation": {"at 13° from a": 3.49, "along b": 3.63, "at 31° from c": 3.65}, "birefringence_at_long_wavelengths": 0.059, "birefringence_at_589_nm": 0.153, "abbe_number": null, "onset_of_direct_absorption_at_1_per_μm_eV": 1.96, "onset_above_band_gap_eV": 0.6, "onset_of_direct_absorption_at_10_per_μm_eV": 2.67, "direct_absorption_at_589_nm_per_μm": 2.5, "efficiency_of_an_ideal_solar_cell_0.5_μm_thick_by_direct_absorption_percent": 16.4}, "structure": {"cell": {"a": 7.15, "b": 4.119, "c": 7.768, "beta": 107.84}, "sites": [["Tl", "1a", 0, 0, 0], ["Tl", "1e", 0.5, 0.5, 0], ["Nd", "1f", 0, 0.5, 0.5], ["Bi", "1g", 0.5, 0, 0.5], ["S", "2m", 0.237, 0, 0.7087], ["S", "2n", 0.2635, 0.5, 0.2898]], "relaxed_in": "r²SCAN+rVV10", "starting_structure": "a calculated one from the Alexandria database"}, "ground_state": {"method": "r²SCAN+rVV10", "program": "Our DFT code, and our DFT code for spin–orbit coupling", "energy_above_hull_meV_per_atom": 2, "magnetic_order_without_4f_moments": "none"}, "notes_on_the_results": {"notes": ["Spin–orbit coupling takes much of r²SCAN+rVV10's gap, so this spectrum, which lacks it, may be far from the real one.", "Every transition is moved up by 0.25 eV, which makes the least direct gap 1.74 eV, as in HSE06. The band gap in HSE06 is 1.36 eV, and without phonons nothing is absorbed between the two.", "The transition across r²SCAN+rVV10's least direct gap, at Γ, is allowed: its Kane energy 2|p|²/m is 1.34 eV, as a mean over polarisations.", "Some polarisation reaches 1 per μm at 1.79 eV, and at 2.13 eV all of them do, a spread of 0.34 eV. The first polarisation lies at 34° from a and the last at 31° from c, 76° apart.", "Up to 9 eV, the mean ε₂, smoothed by 0.1 eV, has a peak of 17 at 3.9 eV.", "Light of 589 nm lies above the direct gap, so the index there is the real part of a complex one, which we haven't tested and which can change fast with the wavelength. The mean index rises by 0.3765 from 656 to 486 nm, for an Abbe number of 6.9, which doesn't count, since the crystal absorbs at or near those wavelengths.", "The mean indices, the absorption, its onsets and the efficiency are from n and k averaged over the three principal polarisations, whose permittivities are the eigenvalues of the complex tensor. The electronic permittivity is the mean of those eigenvalues in the static limit, and so needn't be the mean index squared. At 589 nm the three polarisations have indices of 3.52, 3.63 and 3.63, and coefficients 4πk/λ of 1.2, 3.2 and 3.0 per μm. The principal polarisations aren't all linear here, so their indices differ from those of linear ones, which give the birefringence. The onsets that are given for single polarisations are for linear ones, which needn't be these. Where the polarisations differ much, a real film or powder can be far from their mean, depending on its grains' size and orientation.", "Sunlight (AM1.5G) offers 34.3 mA/cm² above the band gap of 1.36 eV, of which a film 500 nm thick on a mirror, with no reflection at its front, absorbs 17.0 by direct transitions. With only the radiative loss of a perfect absorber with that gap, a film's efficiency would be 16.4%. With so indirect a gap a real film also absorbs with a phonon's help, as silicon does, and could be far more efficient.", "With Tl and Bi, spin–orbit coupling could lower the edge by anything from almost nothing to about 1.2 eV, and no value from this spectrum is corrected for that. If p, d or f levels of Tl and Bi form a band edge, spin–orbit coupling mixes them, which can shrink the spread between polarisations. The 4f electrons of Nd are held in the core, so every transition from or to them is missing, and the real crystal can absorb light below these onsets.", "Spin–orbit coupling, which is left out, may take much of so narrow a gap or invert it, which would make this spectrum's edge false.", "The onsets share the error of HSE06's gap. We have no test on a narrow gap among heavy atoms with 4f electrons in the core, and in our tests on 56 compounds of Tl, Pb or Bi, HSE06 without spin–orbit coupling missed the measured gap by 0.5 eV on average, and was usually too wide.", "The remaining notes are on the crystal's structure and ground state.", "The earlier builds can't add it with PAW files that hold 4f electrons in the core. The two runs' gaps are 0.49 eV with the coupling and 1.04 eV without it. The gap with the coupling is given as it stands, so its difference from the ground state's own gap includes the change of PAW data."]}, "run_times": {"this_property": ["Our DFT code, HSE06 single point with band energies (8 atoms, 72 k-points, bands at 3 k-points): 1.8 min on 16 vCPUs (Intel Xeon).", "Our DFT code, r²SCAN+rVV10 single point with independent-particle optics (8 atoms, 80 k-points, 83 bands, k·p interpolation between the k-points): 40 s on 4 vCPUs (Intel Xeon).", "Our DFT code, r²SCAN+rVV10 single point with independent-particle optics (8 atoms, 80 k-points, 1 k-point for the optics, 18 empty bands): 19 s on 4 vCPUs (Intel Xeon).", "Together these used 32 vCPU-minutes."]}}